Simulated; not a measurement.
{"formula": "Zr2Zn2Ga", "space_group": "Cmmm", "property": "orbital make-up of the electronic states", "method": {"name": "r²SCAN, with Löwdin's projections of the states", "program": "our DFT code", "known_error": "In our tests on 61 crystals, our DFT code and VASP agreed within 0.05 eV on a centre and 1 point on a share nine times in ten, but another choice of orbitals often changes a share by 10 to 60% of itself, and typically moves a centre by 0.1 eV, or by 0.3 for an early metal's d and 0.7 for a metal's p."}, "notes": ["Our DFT code projects the states on free atoms' orbitals, made orthogonal by Löwdin's method, and our own script averages over energy, so counts and shares are approximate.", "A shell's centre is the mean energy of the middle 80% of its filled states, over all its element's atoms, and its marks are the means around their 10% and 90% points. Its count includes its share of the bonds, so a formally empty shell has one too.", "In our tests against measurement (in arXiv:1505.05245 and arXiv:2007.11150), r²SCAN put the d states of Zn and Cd 1.6 to 3.2 eV too high.", "Energies are from the Fermi level, and states are counted down to −17 eV. A shell may have gaps between its marks, so its centre is a mean and needn't be a level. Weight in a distant band can pull a mark far out, and the centre too.", "Densities of states are of both spins, and are converged to about 5%, except beside narrow peaks and in dips. Those at the Fermi level are averaged over about 0.1 eV, so beside a steep edge they take in its tail.", "The rest of the states lies in shells that aren't named, such as most elements' outer s, or in no orbital, as between the atoms. Most metals' empty p shells aren't projected on, so their neighbours' counts and shares take in part of that weight."], "values": {"filled_shells": {"Zr 4d": {"electrons_per_atom": 3.4, "centre_eV": -1.69, "lower_mark_eV": -5.5, "upper_mark_eV": -0.3}, "Zn 3d": {"electrons_per_atom": 9.9, "centre_eV": -7.32, "lower_mark_eV": -7.8, "upper_mark_eV": -6.8}, "Ga 4s": {"electrons_per_atom": 1.2, "centre_eV": -6.6, "lower_mark_eV": -8.5, "upper_mark_eV": -3.2}, "Ga 4p": {"electrons_per_atom": 2.6, "centre_eV": -2.5, "lower_mark_eV": -6.1, "upper_mark_eV": -0.7}}, "states_at_the_fermi_level_per_eV_per_atom": 0.43, "mean_states_per_eV_per_atom_in_ranges_from_the_fermi_level": {"−1.5 to 0 eV": 0.71, "−0.3 to 0 eV": 0.64, "0 to 0.3 eV": 0.31, "0 to 1.5 eV": 0.42}, "shares_at_the_fermi_level_percent": {"Zr 4d": 75, "Ga 4p": 9, "Zn 3d": 2, "the rest": 14}, "states_at_the_fermi_level_per_eV_per_atom_of_its_element": {"Zr 4d": 0.8, "Zn 3d": 0.017, "Ga 4s": 0.009, "Ga 4p": 0.19}}, "structure": {"cell": {"a": 4.218, "b": 13.141, "c": 3.168}, "sites": [["Zr", "4i", 0, 0.1167, 0], ["Zn", "4j", 0, 0.2997, 0.5], ["Ga", "2c", 0.5, 0, 0.5]], "relaxed_in": "r²SCAN", "starting_structure": "a calculated one from the Alexandria database"}, "ground_state": {"method": "r²SCAN", "program": "our DFT code", "energy_above_hull_meV_per_atom": 67, "magnetic_order": "none"}, "notes_on_the_results": {"notes": ["Within 1.5 eV of the Fermi level the density of states, per eV and atom and averaged over about 0.1 eV, is highest (1.04) at −0.60 eV. It stays above half of that from −1.33 to −0.08 eV. Within 1.5 eV of the Fermi level it is lowest (0.27) at +0.30 eV."]}, "run_times": {"this_property": ["Our DFT code, r²SCAN single point with density of states (5 atoms, 891 k-points, 5,376-point k-mesh for the density of states): 15 s on 16 vCPUs (AMD EPYC)."]}}